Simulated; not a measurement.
{"series": "Ions by the loss of Cl from CFₙClI, in the gas", "what_changes": "the number of F ligands, n", "about": "These values are gathered from the members' own records, and the series may have further members that aren't given here. A pair of members is compared in the methods that have both. The methods disagree on it if two put it in opposite orders, each by more than any stated margin, and it's otherwise too close to tell if one is within that margin. Signs are counted likewise. A percentage is null where the mean size is within the margin. Agreement between methods doesn't show that they're right.", "quantities": [{"quantity": "the threshold at 0 K of dissociative attachment, with the electron on what is lost, in eV", "methods_and_checks": ["A threshold is the least energy that an electron has to bring for the parts at rest, with no barrier or resonance calculated, and a negative one means that the step gives out energy. Single points in PySCF, in a triple-zeta basis with diffuse functions (quadruple zeta for CCSD(T)), on ωB97X-D3(BJ) structures, with a shared spin–orbit shift and, unless the value is vertical, zero-point energy. A member may never have been made. Each ion has the lowest form that any start reached. Other isomers weren't searched for, and may lie lower. Thresholds of attachment aren't checked against measurements."], "members": [{"member": "e⁻ + CClI → CI + Cl⁻", "ωB97M-V": -0.13, "PBE0-D3(BJ)": -0.07, "r²SCAN-D4": -0.13, "B2GP-PLYP-D3(BJ)": -0.19, "CCSD(T)": -0.2}, {"member": "e⁻ + CFClI → CFI + Cl⁻", "ωB97M-V": -0.87, "PBE0-D3(BJ)": -0.56, "r²SCAN-D4": -0.65, "B2GP-PLYP-D3(BJ)": -0.76, "CCSD(T)": -0.9}, {"member": "e⁻ + CF2ClI → CF2I + Cl⁻", "ωB97M-V": -0.16, "PBE0-D3(BJ)": -0.23, "r²SCAN-D4": -0.34, "B2GP-PLYP-D3(BJ)": -0.24, "CCSD(T)": -0.17}], "agreement": {"margin": 0.05, "all methods": {"on_each_member's_sign": {"agree": 3, "disagree": 0}, "on_each_pair's_order": {"agree": 2, "disagree": 0, "too_close_to_tell": 1}}, "PBE0-D3(BJ) against ωB97M-V": {"on_each_member's_sign": {"agree": 3, "disagree": 0}, "on_each_pair's_order": {"agree": 2, "disagree": 0, "too_close_to_tell": 1}, "mean_difference": 0.1, "mean_absolute_difference_as_percent_of_the_mean_size": 37.9, "mean_absolute_difference_in_changes_between_members_as_percent_of_their_mean_size": 51.4}, "r²SCAN-D4 against ωB97M-V": {"on_each_member's_sign": {"agree": 3, "disagree": 0}, "on_each_pair's_order": {"agree": 2, "disagree": 0, "too_close_to_tell": 1}, "mean_difference": 0.0133, "mean_absolute_difference_as_percent_of_the_mean_size": 34.5, "mean_absolute_difference_in_changes_between_members_as_percent_of_their_mean_size": 54.1}, "B2GP-PLYP-D3(BJ) against ωB97M-V": {"on_each_member's_sign": {"agree": 3, "disagree": 0}, "on_each_pair's_order": {"agree": 2, "disagree": 0, "too_close_to_tell": 1}, "mean_difference": -0.01, "mean_absolute_difference_as_percent_of_the_mean_size": 21.6, "mean_absolute_difference_in_changes_between_members_as_percent_of_their_mean_size": 25.7}, "CCSD(T) against ωB97M-V": {"on_each_member's_sign": {"agree": 3, "disagree": 0}, "on_each_pair's_order": {"agree": 2, "disagree": 0, "too_close_to_tell": 1}, "mean_difference": -0.0367, "mean_absolute_difference_as_percent_of_the_mean_size": 9.5, "mean_absolute_difference_in_changes_between_members_as_percent_of_their_mean_size": 8.1}}}, {"quantity": "the threshold at 0 K of dissociative ionisation, in eV", "methods_and_checks": ["A threshold is the least energy that an electron has to bring for the parts at rest, with no barrier or resonance calculated, and a negative one means that the step gives out energy. Single points in PySCF, in a triple-zeta basis with diffuse functions (quadruple zeta for CCSD(T)), on ωB97X-D3(BJ) structures, with a shared spin–orbit shift and, unless the value is vertical, zero-point energy. A member may never have been made. Each ion has the lowest form that any start reached. Other isomers weren't searched for, and may lie lower. The check that follows covers only the members that are marked as within it. On 16 measured thresholds of dissociative ionisation (of halomethanes, three hydrides and three carbonyls), ωB97M-V is off by a mean of 0.25 eV (2.1%), which passes the limit of 3% that was set beforehand, as do its trends."], "members": [{"member": "e⁻ + CClI → CI⁺ + Cl + 2 e⁻", "note": "It's within the check.", "ωB97M-V": 12.01, "PBE0-D3(BJ)": 12.17, "r²SCAN-D4": 12.16, "B2GP-PLYP-D3(BJ)": 11.79, "CCSD(T)": 11.71}, {"member": "e⁻ + CFClI → CFI⁺ + Cl + 2 e⁻", "ωB97M-V": 12.04, "PBE0-D3(BJ)": 12.11, "r²SCAN-D4": 12.04, "B2GP-PLYP-D3(BJ)": 11.93, "CCSD(T)": 11.93}, {"member": "e⁻ + CF2ClI → CF2I⁺ + Cl + 2 e⁻", "note": "It's within the check.", "ωB97M-V": 11.45, "PBE0-D3(BJ)": 11.44, "r²SCAN-D4": 11.4, "B2GP-PLYP-D3(BJ)": 11.35, "CCSD(T)": 11.43}], "agreement": {"margin": 0.05, "all methods": {"on_each_member's_sign": {"agree": 3, "disagree": 0}, "on_each_pair's_order": {"agree": 2, "disagree": 1}}, "PBE0-D3(BJ) against ωB97M-V": {"on_each_member's_sign": {"agree": 3, "disagree": 0}, "on_each_pair's_order": {"agree": 2, "disagree": 0, "too_close_to_tell": 1}, "mean_difference": 0.0733, "mean_absolute_difference_as_percent_of_the_mean_size": 0.7, "mean_absolute_difference_in_changes_between_members_as_percent_of_their_mean_size": 28.8}, "r²SCAN-D4 against ωB97M-V": {"on_each_member's_sign": {"agree": 3, "disagree": 0}, "on_each_pair's_order": {"agree": 2, "disagree": 0, "too_close_to_tell": 1}, "mean_difference": 0.0333, "mean_absolute_difference_as_percent_of_the_mean_size": 0.6, "mean_absolute_difference_in_changes_between_members_as_percent_of_their_mean_size": 33.9}, "B2GP-PLYP-D3(BJ) against ωB97M-V": {"on_each_member's_sign": {"agree": 3, "disagree": 0}, "on_each_pair's_order": {"agree": 2, "disagree": 0, "too_close_to_tell": 1}, "mean_difference": -0.143, "mean_absolute_difference_as_percent_of_the_mean_size": 1.2, "mean_absolute_difference_in_changes_between_members_as_percent_of_their_mean_size": 20.3}, "CCSD(T) against ωB97M-V": {"on_each_member's_sign": {"agree": 3, "disagree": 0}, "on_each_pair's_order": {"agree": 2, "disagree": 0, "too_close_to_tell": 1}, "mean_difference": -0.143, "mean_absolute_difference_as_percent_of_the_mean_size": 1.2, "mean_absolute_difference_in_changes_between_members_as_percent_of_their_mean_size": 47.5}}}, {"quantity": "the threshold at 0 K of dissociative attachment, with the electron on what remains, in eV", "methods_and_checks": ["A threshold is the least energy that an electron has to bring for the parts at rest, with no barrier or resonance calculated, and a negative one means that the step gives out energy. Single points in PySCF, in a triple-zeta basis with diffuse functions (quadruple zeta for CCSD(T)), on ωB97X-D3(BJ) structures, with a shared spin–orbit shift and, unless the value is vertical, zero-point energy. A member may never have been made. Each ion has the lowest form that any start reached. Other isomers weren't searched for, and may lie lower. Thresholds of attachment aren't checked against measurements."], "members": [{"member": "e⁻ + CClI → CI⁻ + Cl", "ωB97M-V": 1.7, "PBE0-D3(BJ)": 1.64, "r²SCAN-D4": 1.57, "B2GP-PLYP-D3(BJ)": 1.61, "CCSD(T)": 1.63}, {"member": "e⁻ + CFClI → CFI⁻ + Cl", "ωB97M-V": 1.13, "PBE0-D3(BJ)": 1.27, "r²SCAN-D4": 1.17, "B2GP-PLYP-D3(BJ)": 1.12, "CCSD(T)": 1.08}, {"member": "e⁻ + CF2ClI → CF2I⁻ + Cl", "ωB97M-V": 0.88, "PBE0-D3(BJ)": 1.04, "r²SCAN-D4": 0.93, "B2GP-PLYP-D3(BJ)": 0.89, "CCSD(T)": 0.86}], "agreement": {"margin": 0.05, "all methods": {"on_each_member's_sign": {"agree": 3, "disagree": 0}, "on_each_pair's_order": {"agree": 3, "disagree": 0}}, "PBE0-D3(BJ) against ωB97M-V": {"on_each_member's_sign": {"agree": 3, "disagree": 0}, "on_each_pair's_order": {"agree": 3, "disagree": 0}, "mean_difference": 0.08, "mean_absolute_difference_as_percent_of_the_mean_size": 9.7, "mean_absolute_difference_in_changes_between_members_as_percent_of_their_mean_size": 26.8}, "r²SCAN-D4 against ωB97M-V": {"on_each_member's_sign": {"agree": 3, "disagree": 0}, "on_each_pair's_order": {"agree": 3, "disagree": 0}, "mean_difference": -0.0133, "mean_absolute_difference_as_percent_of_the_mean_size": 5.9, "mean_absolute_difference_in_changes_between_members_as_percent_of_their_mean_size": 22.0}, "B2GP-PLYP-D3(BJ) against ωB97M-V": {"on_each_member's_sign": {"agree": 3, "disagree": 0}, "on_each_pair's_order": {"agree": 3, "disagree": 0}, "mean_difference": -0.03, "mean_absolute_difference_as_percent_of_the_mean_size": 3.0, "mean_absolute_difference_in_changes_between_members_as_percent_of_their_mean_size": 12.2}, "CCSD(T) against ωB97M-V": {"on_each_member's_sign": {"agree": 3, "disagree": 0}, "on_each_pair's_order": {"agree": 3, "disagree": 0}, "mean_difference": -0.0467, "mean_absolute_difference_as_percent_of_the_mean_size": 3.8, "mean_absolute_difference_in_changes_between_members_as_percent_of_their_mean_size": 6.1}}}]}